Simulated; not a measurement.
{"property": "how strain changes a hop's barrier", "host": "bcc W", "formula": "W", "defect": "Al on a site of W paired with a vacancy of W", "symbol": "Al_W–v_W", "method": "Plane-wave PAW DFT, in a supercell of 128 sites with 4×4×4 k-points, Methfessel–Paxton smearing of 0.2 eV and the defect's own symmetry, at 0 K and without vibrations, dispersion or spin–orbit coupling. The starts are the lowest form and the highest saddle of the lowest path for long-range travel that a search with elastic bands had found in r²SCAN, without strain and with an older build. That path keeps the vacancy within 4.5 Å of the guest. PBEsol relaxed the atoms to 0.005 eV/Å without strain, and to 0.01 at each strain of the series. The saddle, to twice those forces, came from a minimum-mode search on 2×2×2 k-points that tested its curvature and order once but not its ends, and was mostly followed by relaxations across that mode and our own Newton steps along it. r²SCAN and RPBE each moved the atoms again, without strain. Each method has its own lattice and elastic constants, and its cutoff's middle is 390 eV in PBEsol, 450 eV in r²SCAN and 390 eV in RPBE. Each relaxed cell was searched for lower electronic states of that symmetry. A strained one starts from the unstrained structure and magnetic order, so another form may come lower under strain. Dipoles come from the stress less the perfect supercell's, averaged over the defect's own symmetry.", "known_error": "This kind missed its check against measurements. The main methods missed five measured migration volumes, all small and four of them in metals, by 93% of their mean size on average, and one in its sign. PBEsol came within 15% on average of ten activation volumes of diffusion in Cu, Ag, Au and Al, but those are mostly the vacancy's formation. Five interstitials' anisotropies at rest in bcc metals came within 4% on average, though four were measured only as one range. No compound or saddle's anisotropy was checked. The k-mesh suits the barrier and the migration volume, in which its error mostly cancels, but is coarse for each state's own relaxation volume and dipole. ", "definitions": "Strain and stress are positive in tension. The conventional cell's a lies along x and its b in the plane of x and y, and tensors are listed as xx, yy, zz, yz, xz and xy. The elastic dipole is minus the formation energy's slope in the strain, with the atoms' chemical potentials fixed. The relaxation volume is that energy's slope in the pressure, where 1 Å³ is 6.24 meV/GPa. It's the crystal's change of volume at a fixed number of sites. An atom's listed neighbours are only its nearest, and may leave out bonds that are over about a tenth longer. So these volumes and the series leave out the new site that a vacancy's atom may take elsewhere, which its formation volume and enthalpy would include. The barrier is the saddle's energy over the lowest form's, which needn't lie beside it, and leaves out the defect's formation. The migration dipole is the saddle's less the mean over the lowest form's orientations, and a positive migration volume means that pressure raises the barrier. Under biaxial strain the crystal is a film on the named plane with a free face, and under uniaxial stress a bar along the named direction with free sides, both by linear elasticity. Slopes are for the printed orientation under each equivalent plane or direction. The series takes at each sign the one that lowers the energy most, as if the defect could turn, and does so for the form and the saddle separately, so it gives the easiest copy of this hop, which needn't be enough for long-range travel. The barrier's slopes hold only while a strain splits the lowest form's orientations by less than kT.", "notes": [], "host_crystal": {"space_group": "Im-3m", "a_b_c_Å": {"PBEsol": [3.154, 3.154, 3.154], "r²SCAN": [3.169, 3.169, 3.169], "RPBE": [3.197, 3.197, 3.197]}, "volume_per_atom_Å3": {"PBEsol": 15.69, "r²SCAN": 15.91, "RPBE": 16.34}, "bulk_modulus_GPa": {"PBEsol": 322, "r²SCAN": 319, "RPBE": 293}, "elastic_constants_in_PBEsol_GPa": {"C11": 549, "C12": 209, "C44": 149}}, "lowest_form": {"structure_in_PBEsol": {"point_group_within_0.04_Å": "3m", "in_words": "One Al has 10 W at 2.71 to 3.00 Å, and lies 0.20 Å from a site of W, which in the perfect crystal has 8 neighbours at a mean 2.73 Å. A site of W, which in the perfect crystal has 8 neighbours at a mean 2.73 Å, is empty, with 1 Al at 2.54 Å and 7 W at 2.69 to 2.70 Å from its middle.", "nearest_atoms_Å": ["Al -0.73 -0.73 0.73", "W 2.26 -0.83 0.83", "W -0.83 2.26 0.83", "W -0.83 -0.83 -2.26", "W 2.29 -0.83 -2.29", "W 2.29 2.29 0.83", "W 2.29 2.29 -2.29", "W -0.83 2.29 -2.29", "W -2.44 0.76 -0.76", "W 0.76 0.76 2.44", "W 0.76 -2.44 -0.76", "W -2.42 -2.42 -0.74", "W 0.74 -2.42 2.42", "W -2.42 0.74 2.42", "W -2.42 -2.42 2.42"]}, "Bader_charges_and_volumes_in_PBEsol": "Al +1.33 e and 8.8 Å³", "elastic_dipole_eV": {"PBEsol": [-12.9, -12.9, -12.9, 1.3, 1.3, -1.3], "r²SCAN": [-13.1, -13.1, -13.1, 1.4, 1.4, -1.4], "RPBE": [-11.7, -11.7, -11.7, 1.3, 1.3, -1.3]}, "relaxation_volume_Å3": {"PBEsol": -6.4, "r²SCAN": -6.6, "RPBE": -6.4}}, "saddle": {"structure_in_PBEsol": {"point_group_within_0.04_Å": "m", "in_words": "One Al has 7 W at 2.71 to 2.87 Å, and lies on a site of W, which in the perfect crystal has 8 neighbours at a mean 2.73 Å. A site of W, which in the perfect crystal has 8 neighbours at a mean 2.73 Å, is empty, with 1 W at 1.54 Å and 7 W at 2.66 to 2.76 Å from its middle. The host's other largest moves are W by 1.20 Å.", "nearest_atoms_Å": ["Al -1.54 -1.54 -0.03", "W 0.65 0.65 -0.86", "W 3.06 3.06 -1.52", "W 3.07 -0.02 1.56", "W -0.02 3.07 1.56", "W 3.10 3.10 1.60", "W -0.03 -0.03 1.65", "W -3.21 -0.02 -1.56", "W -0.02 -3.21 -1.56", "W 3.14 -0.06 -1.56", "W -0.06 3.14 -1.56", "W -3.19 -3.19 -1.54", "W -0.04 -3.21 1.62", "W -3.21 -0.04 1.62", "W -3.19 -3.19 1.61"]}, "Bader_charges_and_volumes_in_PBEsol": "Al +1.33 e and 8.5 Å³", "elastic_dipole_eV": {"PBEsol": [-11.1, -11.1, -12.1, -2.6, -2.6, -3.6], "r²SCAN": [-10.8, -10.8, -11.6, -2.5, -2.5, -3.6], "RPBE": [-9.6, -9.6, -10.5, -2.3, -2.3, -3.4]}, "relaxation_volume_Å3": {"PBEsol": -5.7, "r²SCAN": -5.6, "RPBE": -5.4}}, "hop": {"largest_moves_between_its_ends": "W by (-1.5, -1.5, -1.6) Å", "barrier_eV": {"PBEsol": 1.94, "r²SCAN": 2.12, "RPBE": 1.88}, "migration_dipole_eV": {"PBEsol": [1.8, 1.8, 0.8, -2.6, -2.6, -3.6], "r²SCAN": [2.2, 2.2, 1.5, -2.5, -2.5, -3.6], "RPBE": [2.1, 2.1, 1.2, -2.3, -2.3, -3.4]}, "migration_volume_Å3": {"PBEsol": 0.7, "r²SCAN": 1.0, "RPBE": 1.0}, "slopes_of_the_barrier": {"meV_per_%_of_biaxial_strain": {"(1 1 0)": {"PBEsol": -77, "r²SCAN": -83, "RPBE": -77}, "(1 -1 0)": {"PBEsol": 55, "r²SCAN": 45, "RPBE": 45}, "(1 0 -1), (0 1 -1)": {"PBEsol": 26, "r²SCAN": 19, "RPBE": 18}, "(1 0 1), (0 1 1)": {"PBEsol": -67, "r²SCAN": -71, "RPBE": -67}}, "meV_per_%_of_strain_under_uniaxial_stress": {"[1 0 0], [0 1 0]": {"PBEsol": -11, "r²SCAN": -13, "RPBE": -12}, "[0 0 1]": {"PBEsol": 2, "r²SCAN": -3, "RPBE": 0}}}, "classical_rates_with_an_assumed_prefactor_of_1e13_per_s": {"at_400_°C": {"log10_of_hops_per_s": {"PBEsol": -1.5, "r²SCAN": -2.9, "RPBE": -1.1}, "factor_at_1_GPa_of_pressure": {"PBEsol": 0.92, "r²SCAN": 0.9, "RPBE": 0.9}, "range_of_the_methods_in_decades": 1.8}}}, "agreement_of_the_methods": "Each of the defect's volumes and slopes has 3 methods. Of the 8 that aren't close to zero, they agree on every sign, and their range is a median 10% of the largest size.", "series_in_PBEsol": {"hydrostatic_pressure": {"volume_change_%": [-1.5, 0.0, 1.5], "pressure_GPa": [5.0, 0.0, -4.67], "lowest_form": {"mean_distance_from_Al_to_its_10_nearest_W_Å": [2.827, 2.844, 2.862], "mean_distance_from_an_empty_site_of_W_to_its_neighbours_Å": [2.656, 2.674, 2.691]}, "saddle": {"mean_distance_from_Al_to_its_7_nearest_W_Å": [2.755, 2.771, 2.788], "mean_distance_from_an_empty_site_of_W_to_its_neighbours_Å": [2.551, 2.566, 2.582]}, "barrier_eV": [1.961, 1.939, 1.916]}, "biaxial_strain_on_(1 1 0)_unless_another_is_named": {"strain_%": [-2.0, -1.0, 0.0, 1.0, 2.0], "stress_GPa": [-12.59, -5.97, 0.0, 5.35, 10.14], "volume_change_per_unit_strain": 1.17, "lowest_form": {"plane": ["(1 -1 0)", "(1 -1 0)", null, "(1 1 0)", "(1 1 0)"], "mean_distance_from_Al_to_its_10_nearest_W_Å": [2.821, 2.832, 2.844, 2.86, 2.876], "mean_distance_from_an_empty_site_of_W_to_its_neighbours_Å": [2.645, 2.66, 2.674, 2.687, 2.699]}, "saddle": {"plane": ["(1 -1 0)", "(1 -1 0)", null, "(1 1 0)", "(1 1 0)"], "mean_distance_from_Al_to_its_7_nearest_W_Å": [2.758, 2.764, 2.771, 2.789, 2.807], "mean_distance_from_an_empty_site_of_W_to_its_neighbours_Å": [2.534, 2.551, 2.566, 2.578, 2.589]}, "barrier_eV": [1.847, 1.9, 1.939, 1.882, 1.825]}, "uniaxial_stress_along_[1 0 0]_unless_another_is_named": {"strain_%": [-1.0, 0.0, 1.0], "stress_GPa": [-4.45, 0.0, 4.21], "volume_change_per_unit_strain": 0.45, "lowest_form": {"mean_distance_from_Al_to_its_10_nearest_W_Å": [2.839, 2.844, 2.85], "mean_distance_from_an_empty_site_of_W_to_its_neighbours_Å": [2.669, 2.674, 2.679]}, "saddle": {"direction": ["[0 0 1]", null, "[1 0 0]"], "mean_distance_from_Al_to_its_7_nearest_W_Å": [2.766, 2.771, 2.776], "mean_distance_from_an_empty_site_of_W_to_its_neighbours_Å": [2.561, 2.566, 2.571]}, "barrier_eV": [1.93, 1.939, 1.921]}}, "run_times": ["PBEsol relaxation and search for lower states of the perfect supercell, in the DFT code (128 atoms): 61 s on 32 vCPUs (AMD EPYC).", "PBEsol relaxation and search for lower states, in the DFT code (127 atoms): 386 s on 32 vCPUs (AMD EPYC).", "PBEsol relaxations and searches for lower states under strain of the perfect supercell, in the DFT code, 5 runs (128 atoms): 158 to 628 s each on 32 vCPUs (AMD EPYC).", "PBEsol relaxations and searches for lower states under strain, in the DFT code, 3 runs (127 atoms): 3,235 to 5,415 s each on 32 vCPUs (Intel Xeon).", "PBEsol saddle search, in the DFT code (127 atoms): 624 s on 32 vCPUs (AMD EPYC).", "PBEsol saddle search and search for lower states, in the DFT code (127 atoms): 730 s on 32 vCPUs (AMD EPYC).", "PBEsol saddle searches and searches for lower states under strain, in the DFT code, 3 runs (127 atoms): 3,229 to 10,627 s each on 32 vCPUs (Intel Xeon).", "PBEsol saddle searches and searches for lower states under strain, in the DFT code, in which at least one calculation stopped for want of memory (127 atoms): 2,806 s on 32 vCPUs (Intel Xeon).", "r²SCAN relaxation and search for lower states of the perfect supercell, in the DFT code (128 atoms): 78 s on 32 vCPUs (AMD EPYC).", "r²SCAN relaxation and search for lower states, in the DFT code (127 atoms): 763 s on 32 vCPUs (Intel Xeon).", "r²SCAN saddle search and search for lower states, in the DFT code (127 atoms): 1,680 s on 32 vCPUs (AMD EPYC).", "RPBE relaxation and search for lower states of the perfect supercell, in the DFT code (128 atoms): 65 s on 32 vCPUs (AMD EPYC).", "RPBE relaxation and search for lower states, in the DFT code (127 atoms): 466 s on 32 vCPUs (Intel Xeon).", "RPBE saddle search and search for lower states, in the DFT code (127 atoms): 1,535 s on 32 vCPUs (Intel Xeon)."]}